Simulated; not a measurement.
{"formula": "NaCeIn2Br6", "space_group": "R3", "property": "relaxed structure and formation energy", "method": {"name": "r²SCAN+U (U = 1 eV on Ce)", "program": "dft", "known_error": "On oxides and halides of Ce and uranium in our tests, it missed measured formation enthalpies by 0.04 eV per atom on average."}, "notes": ["A learned potential took the relaxation's first steps, and DFT finished it. No distortion of lower symmetry was looked for, except any that an order of spins or orbitals brings, so the crystal may be unstable against one.", "The hull is built from a list of measured and predicted phases of these elements, in the same method. Most of those were relaxed by a learned potential and then loosely by DFT, which in a few left the potential's cell as it was.", "The energies of the metals with a U, and of O₂, F₂ and Cl₂, each have a shift that is fitted to measured formation enthalpies.", "A label such as In1 counts that element's sites, in the structure's order.", "Our list of phases has no other structure of this formula, so none was compared.", "The electrons with a U may settle in several states, and this is the lowest that a search found in this cell. The moment on Ce is the spin alone, without the orbital moment, which opposes the spin and is usually larger.", "In our tests on UO₂, CeO₂ and CeF₃, the gap in r²SCAN+U was about 1 to 3 eV too narrow (against the measured gaps in Chen and Kaltsoyannis, J. Phys. Chem. C 126, 11426, 2022; Lukens et al., Chemical Science, 2023; and Itoh et al., Journal of Luminescence, 2009).", "r²SCAN+U can choose the wrong magnetic order, or give one to a crystal that really has none."], "caution": "Some of these results are doubtful; see the notes after them.", "structure": {"cell": {"a": 8.008, "c": 19.684}, "sites": [["Na", "3a", 0, 0, 0], ["Ce", "3a", 0, 0, 0.4957], ["In", "3a", 0, 0, 0.282], ["In", "3a", 0, 0, 0.7862], ["Br", "9b", 0.0844, 0.3457, 0.5708], ["Br", "9b", 0.0819, 0.7244, 0.0688]], "relaxed_in": "r²SCAN+U (U = 1 eV on Ce)", "before_relaxation": {"source": "a calculated one from the Alexandria database", "space_group": "R3", "cell": {"a": 8.026, "c": 20.284}, "sites": [["Na", "3a", 0, 0, 0], ["Ce", "3a", 0, 0, 0.4957], ["In", "3a", 0, 0, 0.2872], ["In", "3a", 0, 0, 0.7907], ["Br", "9b", 0.0764, 0.3406, 0.5706], ["Br", "9b", 0.0777, 0.7197, 0.0714]]}}, "values": {"formation_energy_eV_per_atom": -1.541, "energy_above_hull_meV_per_atom": 35, "band_gap_eV": 2.13, "gap_is_direct": true, "least_direct_gap_eV": 2.13, "density_g_per_cm3": 3.97, "volume_Å3_per_atom": 36.44, "magnetic_order": "ferromagnetic", "kind_of_order_is_decided_in_this_method": false, "net_moment_μB_per_formula_unit": 1.0, "dimensions_of_bonding": 3, "is_polar": true, "nearest_neighbours_Å": {"Ce–Br": 2.9, "Na–Br": 2.93, "In–Br": 3.28}, "neighbours": {"Na": "6 Br (3 at 2.93 and 3 at 3.00 Å) [NaBr₆ octahedron, angles 85 to 100°]", "Ce": "6 Br (3 at 2.90 and 3 at 2.93 Å) [CeBr₆ octahedron, angles 85 to 96°]", "In1": "6 Br (3 at 3.28 and 3 at 3.41 Å)", "In2": "6 Br (3 at 3.29 and 3 at 3.38 Å)", "Br1": "1 Ce at 2.90 Å, 1 Na at 3.00 Å and 2 In at 3.29 and 3.41 Å", "Br2": "1 Na at 2.93 Å, 1 Ce at 2.93 Å and 2 In at 3.28 and 3.38 Å"}, "lowest_mixture_of_other_formulas": [{"formula": "CeIn2Br5", "space_group": "Pnma", "share_of_atoms": 0.8, "formation_energy_eV_per_atom": -1.519, "structure_is_from": "Alexandria"}, {"formula": "NaBr", "space_group": "Fm-3m", "share_of_atoms": 0.2, "formation_energy_eV_per_atom": -1.807, "structure_is_from": "the Materials Project"}], "energy_above_that_mixture_meV_per_atom": 35}, "notes_on_the_results": {"notes": ["Through its 6 Br, Na shares a face with 1 In, edges with 3 In, and corners with 6 Ce and 3 In. Through its 6 Br, Ce shares a face with 1 In, edges with 3 In, and corners with 6 Na and 3 In. Through its 6 Br, In1 shares a face with 1 Ce, edges with 3 Na, and corners with 3 Ce and 6 In (In–Br–In 114 to 118°). Through its 6 Br, In2 shares a face with 1 Na, edges with 3 Ce, and corners with 3 Na and 6 In (In–Br–In 114 to 118°).", "The formation energy is relative to bcc Na, Ce's fitted energy, tetragonal In and solid Br₂.", "The magnetic order is undecided, since the lowest states are too close to rank with confidence. The spins lie 8.0 Å or more apart and hardly couple, so they would be paramagnetic at all but the lowest temperatures.", "Occupations of the f shells' natural orbitals, out of 1 for each spin, with U = 1 eV on Ce: Ce, majority 1.00, 0.03 × 3, 0.01 × 3 and minority 0.02 × 3, 0.01 × 3, 0.00.", "The band gap is direct, at the zone-boundary point k = (0.5, 0, 0.5). Both edges of the gap belong to the majority spin. The valence bands are as high at Γ, to within 0.01 eV. Here k is in the reciprocal axes of the conventional cell."]}, "run_times": {"relaxation_and_ground_state": ["The learned potential PET-MAD, first guess at the structure, which DFT may not use (10 atoms): 11 s on 4 vCPUs (Intel Xeon).", "r²SCAN+U single point, 12 runs: from 17 s (10 atoms, 16 k-points, spin-polarised, light settings) to 7.0 min (10 atoms, 3×3×3 k-mesh, spin-polarised) on 4 vCPUs (Intel Xeon), summing to 28 min.", "r²SCAN+U single point, 2 runs (20 atoms, 16 k-points, spin-polarised, light settings): 16 to 19 s each on 16 vCPUs (Intel Xeon).", "r²SCAN+U search for the lowest filling of the orbitals, 2 runs (10 atoms, 2×2×2 k-mesh, spin-polarised, light settings): 15 s to 4.5 min each on 4 vCPUs (Intel Xeon).", "r²SCAN+U relaxation, 4 runs (spin-polarised): from 66 s (10 atoms, 128 k-points, 2 steps) to 2.2 min (20 atoms, 64 k-points, 2 steps) on 16 vCPUs (Intel Xeon), summing to 5.8 min.", "r²SCAN+U single point with band energies, 2 runs (10 atoms, 128 k-points, spin-polarised): 37 s (bands at 37 k-points) and 39 s (bands at 44 k-points) on 16 vCPUs (Intel Xeon).", "Together these used 4.2 vCPU-hours."]}}